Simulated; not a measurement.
{"step": "SiH2F2* → SiH2F* + F*", "face": "Ti₅Si₃(0001)", "about": "Part of a network of reactions for the thermal atomic layer deposition of Ti5Si3 on itself. The slab was cut from the crystal at rev-vdW-DF2's lattice (a = 7.444, c = 5.105 Å), and is 7.7 Å thick, with its lowest 53% of atoms held and Si and Ti outermost. In rev-vdW-DF2 it had the lowest surface energy of 13 endings of 3 low-index faces that aren't polar, each in its smallest cell, at chemical potentials midway between those of the film's equilibria with its two neighbouring solids. It's a magnet in rev-vdW-DF2, with up to 0.3 μB on an atom, and the learned potentials that proposed its structures take no spin. In rev-vdW-DF2's tests of this slab with Cl, CO and an adatom, a finer k-mesh than the energies' moved an energy of adsorption by up to 0.005 eV (0.2%), and more held layers by 0.08 eV (3.8%), where the percentages are of those energies' mean size. The moments lie in the slab's held underside, and the calculated crystal has none. They vary by a few μB a cell with the method and the k-mesh, at little cost in energy. r²SCAN+rVV10 would make the clean slab a stronger magnet, and 10 meV an atom lower than without spin, but that state isn't used.", "method": "Plane-wave PAW DFT in our DFT code. rev-vdW-DF2 made the structures and vibrations, from starts that learned potentials proposed, and r²SCAN+rVV10, optB88-vdW and RPBE are single points on those structures. optB88-vdW is close kin to rev-vdW-DF2, so their agreement shows little, and RPBE has no dispersion, so it binds large fragments too weakly. A star marks what is adsorbed. Each fragment is alone in its cell on a clean face, where a film that grows is crowded and rough. Energies are electronic, with no zero-point energy unless they say so. The slab is Ti54Si36, with its lowest 48 atoms held, in a cell of 1.44 nm² by 25 Å, with a dipole correction. Its k-mesh is 2×2 shifted for structures and 3×3 shifted for energies, which are extrapolated from a Gaussian smearing of 0.2 eV. Each energy had a search for lower electronic states. rev-vdW-DF2's also tested for a magnet, and the other methods have spin only where it found one. Wavenumbers are with the slab held still, so by the reduced mass the stretch of a bond to one of its atoms is too low, by up to about half where that atom is much the lighter. Reactants and products are each at their lowest found, and apart, from runs that aren't among those timed here. For a metal complex that any cycle doses, a whole silane, H2, O2, O3 and N2O, that is only among the forms in which it lands from the gas. Free molecules and solids were relaxed in rev-vdW-DF2 too, in cells and meshes of their own, and each method has one cutoff for them and the slab. Atoms count as bonded within 1.22 times the sum of their covalent radii plus 0.1 Å, and hollows of different stacking aren't told apart.", "search": "The learned potential PET-MAD began 18 scans and 40 guesses with the bonds half made, and refined the lowest, which it also tried at 24 other places. Another learned potential climbed from 32 copies of the lowest tops. DFT tried 3 of the lowest paths, and a lower one may exist. Moves between sites and conformers are taken to be faster than the step. One calculator jumped between all these structures, which is the likely cause of any warning on its trajectory's energy.", "known_errors": ["Against 15 barriers of small molecules on Ru, Rh, Ir and NiAl, derived from measurements (three are those of functionals that match molecular beams, one of them RPBE), the mean absolute error was 0.41 eV (46% of the mean size) in rev-vdW-DF2, 0.50 (55%) in r²SCAN+rVV10, 0.35 (39%) in optB88-vdW and 0.16 (18%) in RPBE. On average rev-vdW-DF2 put the 7 from the gas 0.56 eV (77%) too low, the 5 splittings on the surface 0.29 eV (31%) too low and the 3 recombinations 0.28 eV (22%) too high. In rev-vdW-DF2, 29 differences between them of over 0.2 eV (0.87 on average) were 58% off, and 86% had the right sign. So rev-vdW-DF2 missed our pass mark (0.2 eV and 25%, with differences under 50% off and 85% right in sign). RPBE met it. Trends between faces are barely tested. No measured case had a halogen, a precursor or a large ligand, or was on Mo or a silicide.", "A random 162 steps were searched again on PET-MAD alone, about three times as hard and from another seed. In rev-vdW-DF2 its top was over 0.1 eV lower (about 14% of a typical barrier) in 24, and that much higher in 11. Only 10 of the lower ones were converged saddles that lead to the products, and those were at most 0.5 eV lower.", "As a test of the program alone, VASP made r²SCAN+rVV10 single points on the same structures for 1099 steps of smaller fragments without spin. Its barriers differed from our DFT code's by a mean 0.004 eV (0.6% of their mean size), and by at most 0.03."], "outcome": "The top is a saddle that was converged on DFT's forces, with a negative curvature along its mode. DFT relaxations from its two sides gave the structures before and after it. Those could stop at 0.05 eV/Å, so either may be a shelf and no true minimum.", "top_above_the_reactants_eV": {"rev-vdW-DF2": 0.28, "r²SCAN+rVV10": 0.36, "optB88-vdW": 0.29, "RPBE": 0.27, "range": "0.09 eV, 30% of their mean size (0.08 eV without RPBE)"}, "top_above_the_free_molecule_eV": {"rev-vdW-DF2": -2.07, "r²SCAN+rVV10": -2.2, "optB88-vdW": -1.98, "RPBE": -1.29, "range": "0.91 eV, 48% of their mean size (0.22 eV without RPBE)", "signs": "agree"}, "reaction_energy_eV": {"rev-vdW-DF2": -1.03, "r²SCAN+rVV10": -1.01, "optB88-vdW": -1.01, "RPBE": -0.82, "range": "0.21 eV, 22% of their mean size (0.02 eV without RPBE)", "signs": "agree"}, "rates": {"about": "By transition-state theory, at kT/h over the highest in free energy of the top and the two sides, with no tunnelling, diffusion or count of equivalent paths. Where two fragments meet, a constant is per site, and is to be multiplied by both coverages. The adsorbate's atoms vibrate harmonically on a rigid slab, with imaginary modes and those under 50 cm⁻¹ raised to that, which understates the entropy of what is loosely bound.", "°C": [200, 300, 400], "forward": {"rev-vdW-DF2_zero_point_change_to_the_top_eV": -0.04, "rev-vdW-DF2_prefactor_over_the_top_at_300_°C_per_s": "1.1e+13", "log10_rate_constant_per_s": {"rev-vdW-DF2": [10.5, 11.0, 11.3], "r²SCAN+rVV10": [9.6, 10.2, 10.7], "optB88-vdW": [10.4, 10.9, 11.2], "RPBE": [10.5, 11.0, 11.4], "range": [0.9, 0.8, 0.7], "range_without_RPBE": [0.9, 0.8, 0.6]}}, "backward": {"rev-vdW-DF2_zero_point_change_to_the_top_eV": -0.02, "rev-vdW-DF2_prefactor_over_the_top_at_300_°C_per_s": "7.4e+12", "log10_rate_constant_per_s": {"rev-vdW-DF2": [-0.9, 1.6, 3.3], "r²SCAN+rVV10": [-1.5, 1.0, 2.8], "optB88-vdW": [-0.8, 1.6, 3.3], "RPBE": [1.4, 3.4, 4.8], "range": [2.9, 2.4, 2.0], "range_without_RPBE": [0.7, 0.6, 0.5]}}, "from_the_gas": {"about": "Of an ideal gas that is trapped at every collision, and then either leaves or takes this step, on 15 sites a nm².", "collisions_per_site_and_s_at_10_Pa": [9800.0, 8900.0, 8200.0], "log10_chance_per_collision": {"rev-vdW-DF2": [0.0, 0.0, 0.0], "r²SCAN+rVV10": [0.0, 0.0, 0.0], "optB88-vdW": [0.0, 0.0, 0.0], "RPBE": [0.0, 0.0, 0.0], "range": [0.0, 0.0, 0.0], "range_without_RPBE": [0.0, 0.0, 0.0]}}}, "in_rev-vdW-DF2": {"apart": {"SiH2F2*": "F to 1 Ti; Si to 3 Ti; H to 1 Ti (×2)", "F*": "F to 3 Ti", "SiH2F*": "Si to 3 Ti; H to 1 Ti (×2)"}, "along_the_path": {"before": {"eV_against_the_top_on_the_structures_mesh": -0.28, "parting_F1–Si2_Å": 1.73, "bonded": "F to 1 Ti; Si to 3 Ti; H to 1 Ti (×2)"}, "top": {"eV_against_the_top_on_the_structures_mesh": 0.0, "parting_F1–Si2_Å": 2.26, "bonded": "F to 1 Ti; Si to 3 Ti; H to 1 Ti (×2)"}, "after": {"eV_against_the_top_on_the_structures_mesh": -0.06, "parting_F1–Si2_Å": 2.77, "bonded": "F to 1 Ti; Si to 3 Ti; H to 1 Ti (×2)"}}, "at_the_top": {"bonds_to_the_slab_Å": {"F1–Ti(s)": [1.87], "Si2–Ti(s)": [2.49, 2.5, 2.76], "H3–Ti(s)": [1.86], "H4–Ti(s)": [1.87]}, "own_bonds_Å": {"F1–Si2": 2.26, "Si2–H3": 1.64, "Si2–H4": 1.63, "Si2–F5": 1.61}, "bader_charge_e": -1.23, "bader_charges_e": {"F1": -0.7, "Si2": 1.54, "H3": -0.61, "H4": -0.62, "F5": -0.84}, "work_function_eV": {"clean": 4.54, "with_it": 5.04}, "d_band_centre_of_the_bonded_atoms_when_clean_eV": 0.95, "moment_of_the_cell_μB": {"clean": 2.07, "with_it": 2.24}, "largest_move_of_a_slab_atom_Å": 0.3, "wavenumbers_cm-1": "150i 101 110 139 238 259 304 419 475 508 855 1379 1402 1411 1443", "structure_Å": "F1 0.00 0.00 1.97; Si2 -1.93 -1.14 1.70; H3 -1.70 -2.76 1.68; H4 -3.19 -0.10 1.70; F5 -1.90 -1.14 3.31; Ti(s) 0.01 -0.01 0.10; Ti(s) -1.60 -2.74 -0.18; Ti(s) -3.17 -0.03 -0.17"}}, "doubts": ["Some of these results are doubtful; see the notes after them."], "notes_on_the_results": {"doubts": ["SiH2F2* has no spin in r²SCAN+rVV10, which would make the slab a stronger magnet. Its energy includes rev-vdW-DF2's change with spin less the clean slab's, of -0.02 eV.", "SiH2F2* had the program's warning on its electronic state: unconfirmed state.", "F* has no spin in r²SCAN+rVV10, which would make the slab a stronger magnet. Its energy includes rev-vdW-DF2's change with spin less the clean slab's, of -0.04 eV.", "F* had the program's warning on its electronic state: changed order, unconfirmed state.", "SiH2F* has no spin in r²SCAN+rVV10, which would make the slab a stronger magnet. Its energy includes rev-vdW-DF2's change with spin less the clean slab's, of -0.01 eV.", "SiH2F* had the program's warning on its electronic state: unconfirmed state.", "The top has no spin in r²SCAN+rVV10, which would make the slab a stronger magnet. Its energy includes rev-vdW-DF2's change with spin less the clean slab's, of -0.01 eV.", "The top had the program's warning on its electronic state: unconfirmed state."]}, "run_times": ["a search for a fragment's poses with the learned potential PET-MAD (95 atoms): 1,275 s on 16 vCPUs (Intel Xeon).", "a search for a step's saddles with the learned potential PET-MAD (95 atoms): 983 s on 16 vCPUs (Intel Xeon).", "rev-vdW-DF2 search for a saddle and its ends in our DFT code, with the learned potential PET-MAD choosing the steps, 2 runs (95 atoms): 1,187 to 2,297 s each on 16 vCPUs (AMD EPYC, Intel Xeon).", "rev-vdW-DF2 relaxation of a slab in our DFT code (90 atoms): 360 s on 16 vCPUs (AMD EPYC).", "rev-vdW-DF2 single point on a slab in our DFT code, with a search for lower electronic states, 5 runs (90 to 95 atoms): 38 to 9,352 s each on 16 vCPUs (AMD EPYC, Intel Xeon).", "r²SCAN+rVV10 single point on a slab in our DFT code, with a search for lower electronic states, 2 runs (90 to 95 atoms): 244 to 334 s each on 16 vCPUs (AMD EPYC, Intel Xeon).", "optB88-vdW single point on a slab in our DFT code, with a search for lower electronic states, 2 runs (90 to 95 atoms): 889 to 2,520 s each on 16 vCPUs (AMD EPYC, Intel Xeon).", "RPBE single point on a slab in our DFT code, with a search for lower electronic states, 2 runs (90 to 95 atoms): 1,142 to 1,175 s each on 16 vCPUs (AMD EPYC).", "searches for saddles and their ends with a learned potential, and not DFT (95 atoms): 19 s on one shared H100.", "rev-vdW-DF2 force constants of an adsorbate by finite differences in our DFT code (95 atoms): 869 s on 16 vCPUs (AMD EPYC)."]}